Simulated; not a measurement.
{"formula": "Eu6UO12", "space_group": "R-3", "property": "Mössbauer parameters", "of": {"nucleus": "151Eu"}, "method": {"name": "r²SCAN", "program": "dft", "known_error": "In our tests its isomer shifts missed 26 measured ones by 1.3 mm/s on average, of a range of 14."}, "notes": ["The parameters are for atoms at rest. Velocities are for the γ ray of 21.54 keV. The coupling is eQVzz, for the ground level's tabulated quadrupole moment Q of +903 mb (Stone, IAEA, INDC(NDS)-0833, 2021).", "The isomer shift is against EuF₃, from the density at the nucleus by a straight line that is fitted to the measured shifts of 26 sites. It spreads the shifts of Eu(II) about half as widely again as they are measured. For Eu(III) it has held only in oxides and a fluoride. Beside Cl and Br, r²SCAN left that ion partly divalent, and its shift 4 mm/s too low. We haven't compared this nucleus's calculated couplings with measured ones.", "Spin–orbit coupling is left out, which can move the gradients at and beside Eu and U. In our tests it moved some heavy elements' by next to nothing, and Bi's in Bi₂Se₃ by over half.", "The gradients are those of the magnetic state, whose order, uneven filling of the orbitals or slight distortion can give a site a gradient or an asymmetry that the structure's symmetry forbids.", "The line was fitted to shifts from −13.6 to +0.8 mm/s, so one outside that range may be further off.", "The remaining notes are on the crystal's structure and ground state.", "r²SCAN puts Eu's filled 4f levels too high, which narrows the gap of a compound of divalent Eu or closes it, and its volume can be 5% too small. It also binds trivalent Eu too weakly, by about 0.6 eV for each Eu atom beyond its usual error, in our test against measurement.", "Beside the open 4f shell of trivalent Ce, Eu or Yb, the gap in r²SCAN usually opens at the 4f levels, and was 4 to 8 times too narrow in our tests on five oxides.", "r²SCAN can choose the wrong magnetic order, or give one to a crystal that really has none."], "caution": "The crystal's structure or ground state is in some doubt; see the notes after the results.", "structure": {"cell": {"a": 10.09, "c": 9.611}, "sites": [["Eu", "18f", 0.043, 0.2539, 0.6472], ["U", "3a", 0, 0, 0], ["O", "18f", 0.0317, 0.2235, 0.3998], ["O", "18f", 0.0412, 0.1955, 0.8907]], "relaxed_in": "r²SCAN", "starting_structure": "a guess, made by putting other elements into another crystal's structure, and relaxing or resizing it with learned potentials"}, "values": {"sites": {"Eu": {"isomer_shift_mm_per_s": 0.9, "quadrupole_coupling_mm_per_s": null}}}, "ground_state": {"method": "r²SCAN", "program": "dft", "energy_above_hull_meV_per_atom": 0, "magnetic_order": "ferromagnetic"}, "notes_on_the_results": {"notes": ["At Eu the calculation gives a quadrupole coupling eQVzz of −12.82 mm/s, from Vzz = −10.2 at 32° to its shortest bond (to O) and η = 0.58, with Vzz in 10²¹ V/m².", "No quadrupole coupling is given as a value, since the f shell isn't half full, and this calculation can't be relied on for which of its orbitals are filled.", "No hyperfine field is given, since in our tests at Eu and Gd its contact part was 3 to 8 times the whole measured field.", "The remaining notes are on the crystal's structure and ground state.", "Its Eu has a moment of about 6 μB, which marks it as trivalent, or nearly so. The real trivalent ion has no moment in its ground state, since its orbital moment, which is left out here, cancels its spin. r²SCAN also puts its one empty majority-spin 4f level at or just above the Fermi level, which closes any real gap or makes it far too narrow."]}, "run_times": {"this_property": ["r²SCAN single point with electric field gradients (19 atoms, 196 k-points, spin-polarised): 1.8 min on 16 vCPUs (Intel Xeon)."]}}